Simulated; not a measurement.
{"formula": "CrVO3", "space_group": "P1", "property": "refractive index and optical absorption", "method": {"name": "r²SCAN+U by independent particles, moved to HSE06's gap, without excitons, local fields, phonons or spin–orbit coupling", "program": "dft", "known_error": "We have no test on magnets, and in our tests on 54 other crystals with direct gaps over 1.2 eV, it missed the refractive index measured below the gap by 3% on average."}, "notes": ["The onsets share the error of HSE06's gap. In our tests on 44 magnetic insulators of 3d metals, HSE06 missed the measured gap, mostly an edge of absorption, by 0.7 eV on average, and was usually too wide.", "The remaining notes are on the crystal's structure and ground state.", "In our tests on oxides, the gap in r²SCAN with a U missed measured ones by 0.5 eV on average, and was about as often too wide as too narrow.", "r²SCAN+U can choose the wrong magnetic order, or give one to a crystal that really has none."], "caution": "Some of these results are doubtful; see the notes after them.", "structure": {"cell": {"a": 4.99, "b": 5.422, "c": 7.393, "alpha": 83.19, "beta": 89.89, "gamma": 90.02}, "sites": [["Cr", "1a", 0, 0, 0], ["Cr", "1a", 0.0006, 0.0023, 0.5005], ["Cr", "1a", 0.5001, 0.89, 0.6952], ["Cr", "1a", 0.9984, 0.3944, 0.1951], ["V", "1a", 0.0018, 0.3955, 0.6958], ["V", "1a", 0.4982, 0.8985, 0.1982], ["V", "1a", 0.5004, 0.4969, 0.4956], ["V", "1a", 0.5029, 0.4994, 0.9963], ["O", "1a", 0.1538, 0.0416, 0.7508], ["O", "1a", 0.1547, 0.3469, 0.4407], ["O", "1a", 0.1932, 0.6978, 0.0948], ["O", "1a", 0.3027, 0.1999, 0.0943], ["O", "1a", 0.3477, 0.8553, 0.4447], ["O", "1a", 0.345, 0.5435, 0.7464], ["O", "1a", 0.6519, 0.852, 0.9444], ["O", "1a", 0.6569, 0.5458, 0.2529], ["O", "1a", 0.6957, 0.1925, 0.5983], ["O", "1a", 0.8056, 0.6983, 0.5997], ["O", "1a", 0.8453, 0.3508, 0.9465], ["O", "1a", 0.8523, 0.0474, 0.2507]], "relaxed_in": "r²SCAN+U (U = 1 eV on Cr and 1 eV on V)", "starting_structure": "a calculated one from the Materials Project"}, "values": {"refractive_index_at_long_wavelengths": 2.34, "electronic_permittivity": 5.49, "refractive_index_at_589_nm": 2.49, "refractive_index_at_589_nm_by_polarisation": {"at 33° from b": 2.43, "at 46° from c": 2.5, "at 22° from a": 2.53}, "birefringence_at_long_wavelengths": 0.053, "birefringence_at_589_nm": 0.102, "abbe_number": null, "onset_of_direct_absorption_at_1_per_μm_eV": 2.59, "onset_above_band_gap_eV": 0.01, "onset_of_direct_absorption_at_10_per_μm_eV": 2.95, "direct_absorption_at_589_nm_per_μm": 0, "efficiency_of_an_ideal_solar_cell_0.5_μm_thick_by_direct_absorption_percent": 10.6}, "ground_state": {"method": "r²SCAN+U", "program": "dft", "energy_above_hull_meV_per_atom": 6, "magnetic_order": "antiferromagnetic"}, "notes_on_the_results": {"notes": ["Every transition is moved up by 1.45 eV, which makes the least direct gap 2.58 eV, as in HSE06. That is also its band gap.", "The transition across r²SCAN+U's least direct gap is weak: its Kane energy 2|p|²/m is 0.02 eV, as a mean over polarisations. No transition at that point up to 3.0 eV higher has a mean Kane energy of 1 eV.", "Some polarisation reaches 1 per μm at 2.58 eV, and at 2.81 eV all of them do, a spread of 0.23 eV. The first polarisation lies at 11° from a and the last at 28° from b, 88° apart.", "Up to 10 eV, the mean ε₂, smoothed by 0.1 eV, has peaks of 2.0 at 3.3 eV, 4.0 at 4.3 eV and 6.5 at 7.6 eV.", "The mean index rises by 0.2223 from 656 to 486 nm, for an Abbe number of 6.7, which doesn't count, since the crystal absorbs at or near those wavelengths.", "Sunlight (AM1.5G) offers 5.2 mA/cm² above the band gap of 2.58 eV, of which a film 500 nm thick on a mirror, with no reflection at its front, absorbs 5.0. With only the radiative loss of a perfect absorber with that gap, a film's efficiency would be 10.6%. That is as uncertain as the absorption near the edge.", "The shift exceeds the gap that it corrects, so the strength of the absorption near the edge is uncertain. Where that absorption is strong, the index is uncertain too, even at long wavelengths. In a magnet one shift for all transitions is crude, and those within an ion's own shell, which colour many such crystals, are missing."]}, "run_times": {"this_property": ["HSE06 single point with band energies (40 atoms, 24 k-points, bands at 5 k-points, spin-polarised): 2.7 min on 32 vCPUs (AMD EPYC).", "r²SCAN+U single point with independent-particle optics (40 atoms, 112 k-points, 56-point k-mesh for the optics, 357 bands, k·p interpolation between the k-points, spin-polarised): 5.5 min on 16 vCPUs (AMD EPYC).", "r²SCAN+U single point with independent-particle optics (40 atoms, 112 k-points, 1 k-point for the optics, 128 empty bands, spin-polarised): 9.4 min on 16 vCPUs (AMD EPYC).", "Together these used 5.4 vCPU-hours."]}}